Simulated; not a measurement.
{"formula": "BaSn2O2(OH)2", "space_group": "P2_1/m", "property": "Seebeck coefficient against doping and temperature", "of": {"carriers": "holes"}, "method": {"name": "Boltzmann equation at a constant relaxation time, on r²SCAN's bands with spin–orbit coupling and without rVV10", "program": "The DFT code and BoltzTraP2 26.3.1", "known_error": "In our only tests with gaps over 1 eV in r²SCAN, on three oxides and TiCoSb, whose gaps reach 2.2 eV, it fell short of all 14 measured coefficients, typically by a third."}, "notes": ["BoltzTraP2 interpolated the bands from 351 k-points that symmetry leaves distinct, and misses further points near the edges by about 1 meV.", "Each mass is that of one parabolic band with as many holes and the same conductivity or Seebeck coefficient.", "The values without an axis are for grains of all orientations side by side. In so low a symmetry the axes are the conductivity's principal ones, which are found anew at each doping and temperature.", "While one sign of carrier conducts, the coefficient depends on how the relaxation time changes with energy, and not on its length. The second set of values has scattering in proportion to the density of states, which in doped crystals missed measurements by more, nearly always falling short, and sometimes had the wrong sign.", "The highest power factor is sought among the dopings of 10¹⁷ to 10²¹ per cm³ that give the coefficient the carriers' own sign, and leave the Fermi level within 0.5 eV of the gap.", "Doping only moves the Fermi level in the static crystal's bands, which is crude at 10²¹ per cm³. Phonon drag and polarons are left out, and whether the crystal can be so doped or so heated isn't calculated.", "The remaining notes are on the crystal's structure and ground state.", "The gap in r²SCAN+rVV10 is typically 20 to 30% too narrow, by our tests."], "values": {"net_doping_per_cm3": [1e+18, 1e+19, 1e+20, 1e+21], "seebeck_coefficient_microvolt_per_K": {"300 K": [602, 404, 211, 57], "600 K": [677, 479, 282, 98], "900 K": [715, 517, 319, 126]}, "seebeck_coefficient_with_scattering_by_density_of_states_microvolt_per_K": {"300 K": [564, 366, 176, 43], "600 K": [645, 447, 252, 85], "900 K": [692, 494, 297, 115]}, "seebeck_coefficient_by_axis_microvolt_per_K": {"best conducting": {"300 K": [605, 408, 216, 67], "600 K": [689, 491, 294, 113], "900 K": [730, 532, 334, 142]}, "second": {"300 K": [595, 397, 204, 46], "600 K": [664, 465, 268, 77], "900 K": [695, 497, 298, 100]}, "third": {"300 K": [612, 413, 214, 36], "600 K": [661, 462, 263, 68], "900 K": [688, 490, 291, 92]}}, "conductivity_over_relaxation_time_1e18_per_ohm_m_s": {"300 K": [0.015, 0.15, 1.5, 13], "600 K": [0.014, 0.14, 1.3, 12], "900 K": [0.012, 0.12, 1.2, 11]}, "conductivity_over_relaxation_time_by_axis_1e18_per_ohm_m_s": {"best conducting": {"300 K": [0.023, 0.23, 2.3, 22], "600 K": [0.022, 0.22, 2.2, 21], "900 K": [0.021, 0.21, 2.1, 21]}, "second": {"300 K": [0.018, 0.18, 1.7, 13], "600 K": [0.015, 0.15, 1.5, 11], "900 K": [0.013, 0.13, 1.2, 9.8]}, "third": {"300 K": [0.0041, 0.041, 0.42, 2.9], "600 K": [0.0036, 0.036, 0.35, 2.6], "900 K": [0.0029, 0.029, 0.29, 2.2]}}, "fermi_level_below_the_valence_band_top_eV": {"300 K": [-0.12, -0.06, 0.01, 0.14], "600 K": [-0.29, -0.17, -0.05, 0.13], "900 K": [-0.48, -0.3, -0.12, 0.11]}, "conductivity_mass_in_electron_masses": {"300 K": [1.9, 1.9, 1.9, 2.2], "600 K": [2.1, 2.1, 2.1, 2.4], "900 K": [2.3, 2.3, 2.3, 2.6]}, "seebeck_mass_in_electron_masses": {"300 K": [2.3, 2.3, 2.3, 1.9], "600 K": [2.1, 2.1, 2.0, 1.8], "900 K": [1.9, 1.9, 1.8, 1.6]}, "highest_power_factor_over_relaxation_time_1e10_W_per_m_K2_s": {"300 K": 7.2, "600 K": 14, "900 K": 19}, "doping_at_that_power_factor_per_cm3": {"300 K": 2e+20, "600 K": 4e+20, "900 K": 5e+20}, "seebeck_coefficient_at_that_power_factor_microvolt_per_K": {"300 K": 154, "600 K": 168, "900 K": 176}, "gap_of_these_bands_eV": 2.23}, "structure": {"cell": {"a": 7.181, "b": 5.731, "c": 7.514, "beta": 108.46}, "sites": [["Ba", "2e", 0.191, 0.25, 0.4351], ["Sn", "2e", 0.0873, 0.25, 0.8927], ["Sn", "2e", 0.6475, 0.25, 0.1425], ["O", "2e", 0.5289, 0.25, 0.3593], ["O", "2e", 0.7942, 0.25, 0.7081], ["O", "4f", 0.1466, 0.5013, 0.7247], ["H", "2e", 0.6348, 0.25, 0.4805], ["H", "2e", 0.7042, 0.25, 0.7808]], "relaxed_in": "r²SCAN+rVV10", "starting_structure": "a measured one from the Crystallography Open Database"}, "ground_state": {"method": "r²SCAN+rVV10", "program": "dft", "energy_above_hull_meV_per_atom": 30, "magnetic_order": "none"}, "notes_on_the_results": {"notes": ["The bands have a gap of 2.23 eV, against a gap of 2.24 eV without spin–orbit coupling.", "Within 0.3 eV of their top, the valence bands have maxima at Γ (one valley).", "The remaining notes are on the crystal's structure and ground state.", "The crystal's relaxation began in space group P2_1 with 18 atoms in the primitive cell, and ended within 0.03 Å of the higher symmetry of space group P2_1/m."]}, "run_times": {"this_property": ["r²SCAN single point (18 atoms, 36 k-points): 29 s on 4 vCPUs (AMD EPYC).", "r²SCAN single point (18 atoms, 150 k-points): 12 s on 16 vCPUs (AMD EPYC).", "r²SCAN single point with band energies, 2 runs (18 atoms, 36 k-points): 11 s (bands at 47 k-points) and 18 s (bands at 93 k-points) on 16 vCPUs (AMD EPYC).", "r²SCAN single point with band energies (18 atoms, 36 k-points, bands at 27 k-points): 45 s on 4 vCPUs (AMD EPYC).", "r²SCAN+SOC single point with band energies, 3 runs (18 atoms, 36 k-points): from 34 s (bands at 48 k-points) to 2.2 min (bands at 242 k-points) on 16 vCPUs (AMD EPYC), summing to 3.9 min.", "BoltzTraP2, band interpolation and Boltzmann transport (18 atoms, 8 bands, 351 irreducible k-points): 5 s on 4 vCPUs (Intel Xeon).", "BoltzTraP2, band interpolation and search for valleys (18 atoms, 8 bands, 351 irreducible k-points): 4 s on 4 vCPUs (Intel Xeon).", "Together these used 79 vCPU-minutes."]}}